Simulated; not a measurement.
{"property": "core-level binding energies and their shifts (XPS)", "molecule": "SiMe4", "molecule_name": "tetramethylsilane", "structure_from": "One conformer of a single free molecule, which r²SCAN+rVV10 in our DFT code relaxed from the learned potential OrbMol's. Some such vapours are largely dimers, and some of these compounds may never have been made.", "series": ["Core levels of trimethylsilyl compounds, Me3SiX, as free molecules, changing the group X", "Core levels of the methylchlorosilanes, as free molecules, changing the number of Cl", "Core levels of the methylsilanes, as free molecules, changing the number of methyl groups", "Core levels of the methoxysilanes, as free molecules, changing the number of methoxy groups", "Core levels of the compounds SiX4, as free molecules, changing the ligands", "Core levels of the compounds MMe4, as free molecules, changing the central atom M"], "definition": "A binding energy is the energy that takes one electron out of that atom's core shell, with the other electrons relaxed and the nuclei held, as in the main line of an X-ray photoelectron spectrum (XPS). It counts from the vacuum level. A shift is this line less the other, so that a positive one is a higher binding energy. Its initial-state part is the change in the depth of the shell's Kohn–Sham level without a hole, and its final-state part is the rest, which is negative where the hole is better screened. Satellites, multiplets and vibrations are left out.", "method": "Plane-wave PAW DFT in VASP 6.6.1, in r²SCAN, HSE06, RPBE and PBEsol, all on that one structure, with a cutoff of 450 eV, real-space projectors, Gaussian smearing of 0.05 eV and a cube 15 Å wide, with the Coulomb kernel cut off. The PAW files are Si_GW, C and H. Each energy is the difference of two self-consistent total energies, with and without the hole (ΔSCF). The hole is spherical and has no spin, and the rest of the core is frozen. The runs have no spin. The electron leaves the molecule. With a hole the bands' fillings are held, with few or no empty bands, so VASP's warnings of too few bands and of their order are expected. The energy is minimised until a step gains under 3 meV, or for at most 40 steps (twice, if those still gain over 30), in PBEsol from the ground state's orbitals, and then in each other functional from the last one's. That aims at the state which grows out of the ground state, though where the hole pulls an empty level down, electrons can drift into it. Charges are Bader's, from critic2, and count the hole's own. They're only a rough guide to a shift, since a hole makes its atom's basin swell, and the border between two atoms of one element moves easily.", "scale": "The calculation gives only differences, so each functional is made to match one measured line of each element, which no shift depends on: Si 2p3/2 at 107.1 eV in SiH4 gas (our estimate from the 107.3 eV that Ozaki et al., 2016 give for Si 2p, which we take for the doublet's centre); C 1s at 290.84 eV in CH4 gas (as given by Wang and Chong, 2025).", "known_errors": "Our lab check was on free molecules. r²SCAN missed 90 measured shifts between two gases or two atoms of one by 0.14 eV on average, or 7% of their mean size (HSE06 by 0.16 eV, RPBE by 0.21 eV and PBEsol by 0.17 eV), and by 0.8 at most, and had the right sign in 86 of the 86 of 0.2 eV or more. That met our own marks. On the molecules by which we chose the PAW files, r²SCAN's shifts differed on average from those of all-electron PySCF, whose whole core relaxes, by 0.18 eV for Si (7%; 6 molecules; 0.11 eV in the final-state part alone) and 0.05 eV for C (1%; 10 molecules; 0.03 eV in the final-state part alone). A line also depends on its structure: bonds 0.02 Å shorter moved one molecule's Hf 4f by 0.22 eV.", "second_code": "PySCF repeated the shifts on the same structures, also with a spherical hole that has no spin, but always in the line's own shell, and with the whole core relaxed. Its r²SCAN has all electrons, scalar relativity (X2C), and Dyall's triple-zeta basis, with its core functions on the hole's atom. That missed 84 of our check's measured shifts by 0.14 eV on average, or 7%, where VASP's r²SCAN missed them by 0.13. Its CCSD(T) correlates the valence of a Hartree–Fock state, in which our own script holds the hole as a fixed potential. It has no relativity, and def2-TZVP, which is uncontracted on the hole's atom. That missed 59 of our check's measured shifts by 0.07 eV on average, or 3%, where VASP's r²SCAN missed them by 0.10.", "lines": [{"line": "Si 2p3/2", "atom": "Si1", "which_is": "Si bonded to 4 C", "atoms_like_it_with_itself": 1, "bond_lengths_ang": {"C": [1.87, 1.87, 1.87, 1.87]}, "binding_energy_eV": {"r²SCAN": 105.7, "HSE06": 105.72, "RPBE": 105.65, "PBEsol": 105.74}, "shifts": [{"from": "free SiH4's Si bonded to 4 H", "eV": {"r²SCAN": -1.4, "HSE06": -1.38, "RPBE": -1.45, "PBEsol": -1.36}, "initial-state_part_in_r²SCAN_eV": -0.81, "final-state_part_in_r²SCAN_eV": -0.59}], "that_shift_in_PySCF": {"eV": {"r²SCAN": -1.46, "CCSD(T)": -1.37}}, "in_r²SCAN": {"bader_charge_without_and_with_the_hole_e": [2.8, 1.83]}}, {"line": "C 1s", "atom": "C2", "which_is": "C bonded to 3 H and Si", "atoms_like_it_with_itself": 4, "bond_lengths_ang": {"H": [1.09, 1.09, 1.09], "Si": [1.87]}, "binding_energy_eV": {"r²SCAN": 289.74, "HSE06": 289.75, "RPBE": 289.72, "PBEsol": 289.8}, "shifts": [{"from": "free CH4's C bonded to 4 H", "eV": {"r²SCAN": -1.1, "HSE06": -1.09, "RPBE": -1.12, "PBEsol": -1.04}, "initial-state_part_in_r²SCAN_eV": -0.25, "final-state_part_in_r²SCAN_eV": -0.85}], "that_shift_in_PySCF": {"eV": {"r²SCAN": -1.11, "CCSD(T)": -1.09}}, "in_r²SCAN": {"bader_charge_without_and_with_the_hole_e": [-0.63, -1.37]}}], "agreement_of_the_functionals": {"shifts_whose_sign_they_agree_on": 2, "shifts_whose_sign_they_disagree_on": 0, "their_mean_span": "0.08 eV, or 7% of the shifts' mean size"}, "structure": {"about": "In Å. The atoms with lines are numbered.", "atoms": ["Si1 0.00 0.00 0.00", "C2 1.73 0.28 0.66", "C -0.85 -1.31 1.03", "H -1.87 -1.50 0.67", "H -0.92 -1.02 2.08", "H -0.31 -2.26 0.99", "C -0.97 1.60 0.10", "H -1.04 1.95 1.13", "H -0.50 2.39 -0.49", "H -1.99 1.47 -0.28", "H 1.71 0.61 1.70", "H 2.26 1.04 0.08", "H 2.32 -0.64 0.61", "C 0.09 -0.56 -1.78", "H -0.91 -0.74 -2.20", "H 0.65 -1.49 -1.88", "H 0.58 0.19 -2.41"]}, "run_times": ["a molecule's ground state and core hole in PySCF, in r²SCAN, 2 runs (17 atoms): 159 to 175 s each on 16 vCPUs (AMD EPYC, Intel Xeon).", "a molecule's ground state and core hole in PySCF, in CCSD(T), 2 runs (17 atoms): 693 to 1,035 s each on 16 vCPUs (AMD EPYC)."]}